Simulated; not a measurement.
{"formula": "Ca4Bi2O", "space_group": "P2_1/m", "property": "refractive index and optical absorption", "method": {"name": "r²SCAN+rVV10 by independent particles, moved to HSE06's gap, without excitons, local fields, phonons or spin–orbit coupling", "program": "dft", "known_error": "In our test on PbTe, whose gap spin–orbit coupling nearly closes, this method falsely made it a solar cell of 28% efficiency."}, "notes": ["If p, d or f levels of Bi form a band edge, spin–orbit coupling mixes them, which can shrink the spread between polarisations.", "The onsets share the error of HSE06's gap. In our tests on 56 compounds of Tl, Pb or Bi, HSE06 without spin–orbit coupling missed the measured gap by 0.5 eV on average, and was usually too wide.", "The remaining notes are on the crystal's structure and ground state.", "The ground state's two gaps alone don't show whether spin–orbit coupling has inverted the bands.", "Without spin–orbit coupling, the gap in r²SCAN+rVV10 of a compound of Pb, Bi or Po can be far wider than the real one, as it is in PbTe and Bi₂Te₃.", "With spin–orbit coupling a gap in r²SCAN+rVV10 is usually too narrow, unless the bands are inverted, so it needn't be nearer the real one than the gap without."], "caution": "Some of these results are doubtful; see the notes after them.", "structure": {"cell": {"a": 6.588, "b": 6.947, "c": 9.338, "beta": 110.27}, "sites": [["Ca", "2e", 0.1778, 0.25, 0.0405], ["Ca", "2e", 0.7329, 0.25, 0.6579], ["Ca", "4f", 0.2408, 0.0109, 0.73], ["Bi", "2e", 0.2287, 0.25, 0.4146], ["Bi", "2e", 0.6628, 0.25, 0.9703], ["O", "2e", 0.0762, 0.25, 0.7874]], "relaxed_in": "r²SCAN+rVV10", "starting_structure": "a calculated one from the Alexandria database"}, "values": {"refractive_index_at_long_wavelengths": 3.17, "electronic_permittivity": 10.1, "refractive_index_at_589_nm": 3.85, "refractive_index_at_589_nm_by_polarisation": {"nearly perpendicular to the ab plane": 3.73, "along b": 3.72, "at 6° from a": 4.08}, "birefringence_at_long_wavelengths": 0.22, "birefringence_at_589_nm": 0.366, "abbe_number": null, "onset_of_direct_absorption_at_1_per_μm_eV": 0.82, "onset_above_band_gap_eV": 0.25, "onset_of_direct_absorption_at_10_per_μm_eV": 1.9, "direct_absorption_at_589_nm_per_μm": 18, "efficiency_of_an_ideal_solar_cell_0.5_μm_thick_by_direct_absorption_percent": 15.2}, "ground_state": {"method": "r²SCAN+rVV10", "program": "dft", "energy_above_hull_meV_per_atom": 96, "magnetic_order": "none"}, "notes_on_the_results": {"notes": ["Spin–orbit coupling takes much of HSE06's gap, so this spectrum, which lacks it, may be far from the real one.", "Every transition is moved up by 0.05 eV, which makes the least direct gap 0.57 eV, as in HSE06. That is also its band gap.", "The transition across r²SCAN+rVV10's least direct gap, at Γ, is allowed: its Kane energy 2|p|²/m is 1.10 eV, as a mean over polarisations.", "Some polarisation reaches 1 per μm at 0.71 eV, and at 1.31 eV all of them do, a spread of 0.60 eV. The first polarisation lies nearly perpendicular to the bc plane and the last at 46° from c, 37° apart.", "Up to 8 eV, the mean ε₂, smoothed, has a peak of 14 at 3.0 eV.", "Light of 589 nm lies above the direct gap, so the index there is the real part of a complex one, which we haven't tested and which can change fast with the wavelength. The mean index doesn't rise from 656 nm to 486, where it is 3.78 and 3.62, so it has no Abbe number.", "Sunlight (AM1.5G) offers 63.7 mA/cm² above the band gap of 0.57 eV, of which a film 500 nm thick on a mirror, with no reflection at its front, absorbs 54.6. With only the radiative loss of a perfect absorber with that gap, a film's efficiency would be 15.2%.", "Spin–orbit coupling, which is left out, narrows the least direct gap by 0.45 eV, and may move the onsets by as much. A solar cell's efficiency could be far from this one.", "Spin–orbit coupling may invert these bands, which would make this spectrum's edge false.", "The remaining notes are on the crystal's structure and ground state.", "The crystal lies 96 meV per atom above another structure of this formula, one from the Materials Project in space group I4/mmm."]}, "run_times": {"this_property": ["HSE06 single point with band energies (14 atoms, 36 k-points, bands at 1 k-point): 27 s on 32 vCPUs (AMD EPYC).", "r²SCAN+rVV10 single point with independent-particle optics, 2 runs (14 atoms, 90 k-points): 25 s (1 k-point for the optics, 63 empty bands) and 11 min (111 empty bands) on 16 vCPUs (AMD EPYC).", "Together these used 3.2 vCPU-hours."]}}